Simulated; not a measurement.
{"formula": "BaSb2Xe5F22", "space_group": "Fmmm", "property": "phonon spectrum", "method": {"name": "harmonic phonons by finite displacements in r²SCAN", "program": "Our DFT code for the forces and phonopy 4.13 for the interpolation, with our own scripts for the force constants and sums", "known_error": "In our tests of r²SCAN, 11 of 136 crystals with a measured structure had an imaginary mode, and in 7 crystals whose lowest mode was at 20i to 73i cm⁻¹, VASP's lay within 9 cm⁻¹ of it."}, "notes": ["The force constants are from frozen waves at 5 distinct wavevectors, on a superlattice that is at least 18 Å across.", "The LO–TO splitting is from Born charges and ε∞ found by perturbation theory in our DFT code with r²SCAN.", "The optical frequencies at Γ are without the shift of the longitudinal modes.", "The zone's boundary is listed only where a wave doubles the cell.", "The dispersion's lines are in the reciprocal axes of the conventional cell, and run from Γ up to the wave that doubles the primitive cell. A point with * is interpolated, which is least sure for the lowest branches, and can make a real mode imaginary. At ζ = 0 the longitudinal modes have their shift for that direction.", "A negative frequency is an imaginary one.", "Wavevectors q are in the reciprocal axes of the conventional cell.", "The values leave out spin–orbit coupling.", "The remaining notes are on the crystal's structure and ground state.", "The gap of a halide in r²SCAN is typically 25 to 35% too narrow, by our tests."], "caution": "Some of these results are doubtful; see the notes after them.", "values": {"has_imaginary_modes": true, "most_imaginary_frequency_cm-1": -18, "most_imaginary_at": "q = (1, 0, 0)", "highest_frequency_cm-1": 674, "optical_frequencies_at_gamma_cm-1": [17, 18, 18, 24, 31, 31, 34, 34, 38, 38, 40, 46, 49, 51, 53, 57, 60, 67, 68, 68, 69, 74, 77, 77, 78, 82, 86, 86, 88, 102, 106, 112, 121, 127, 128, 132, 135, 169, 172, 173, 176, 181, 183, 201, 203, 205, 215, 219, 222, 224, 227, 230, 234, 268, 270, 272, 272, 273, 274, 276, 277, 277, 279, 283, 293, 461, 481, 491, 493, 494, 500, 501, 502, 506, 526, 550, 571, 571, 573, 615, 627, 633, 633, 651, 651, 652, 653], "highest_longitudinal_frequency_at_gamma_cm-1": 674, "frequencies_at_zone_boundary_cm-1": {"q = (1, 0, 0)": [-18, 11, 16, 19, 19, 21, 23, 29, 39, 42, 46, 49, 49, 51, 53, 55, 56, 56, 61, 64, 68, 69, 69, 72, 74, 77, 78, 81, 82, 83, 84, 84, 93, 104, 107, 112, 124, 125, 127, 139, 173, 174, 177, 179, 183, 185, 205, 208, 211, 220, 222, 224, 228, 230, 230, 231, 268, 269, 272, 273, 273, 274, 274, 274, 276, 284, 285, 300, 477, 481, 490, 491, 494, 499, 501, 502, 517, 530, 551, 558, 567, 578, 615, 633, 633, 650, 650, 652, 658, 663], "q = (0, 1, 0)": [3, 15, 19, 22, 22, 24, 30, 39, 39, 41, 41, 42, 44, 48, 50, 53, 56, 60, 61, 62, 62, 63, 64, 65, 67, 78, 80, 82, 86, 89, 90, 97, 102, 105, 107, 108, 115, 117, 127, 131, 174, 180, 181, 182, 190, 192, 200, 201, 208, 216, 217, 223, 225, 230, 231, 233, 269, 271, 272, 272, 273, 274, 276, 276, 277, 286, 289, 298, 476, 477, 482, 493, 494, 499, 501, 502, 531, 537, 550, 568, 568, 588, 615, 627, 633, 633, 651, 655, 656, 673], "q = (1/2, 1/2, 1/2)": [12, 15, 18, 20, 22, 23, 24, 28, 34, 36, 41, 41, 43, 46, 49, 51, 55, 57, 60, 63, 64, 66, 66, 69, 71, 77, 80, 82, 83, 83, 91, 93, 101, 102, 113, 115, 120, 124, 129, 131, 175, 175, 178, 178, 185, 185, 204, 205, 207, 216, 223, 223, 227, 228, 230, 230, 268, 268, 272, 273, 274, 274, 276, 278, 280, 280, 290, 294, 476, 478, 491, 493, 497, 500, 501, 506, 513, 532, 554, 560, 570, 573, 622, 633, 633, 638, 653, 653, 658, 662], "q = (0, 0, 1)": [16, 18, 24, 25, 27, 28, 28, 30, 30, 33, 35, 39, 39, 40, 42, 50, 52, 52, 56, 60, 65, 67, 68, 72, 75, 76, 82, 83, 83, 88, 91, 99, 101, 110, 112, 114, 117, 123, 124, 125, 175, 176, 176, 180, 189, 190, 208, 209, 211, 216, 219, 223, 224, 228, 228, 232, 267, 270, 271, 271, 274, 275, 276, 279, 281, 283, 285, 294, 475, 482, 493, 495, 497, 499, 502, 507, 516, 520, 548, 557, 568, 574, 615, 633, 633, 649, 650, 651, 658, 668]}, "dispersion_cm-1": {"(ζ, 0, 0)": {"ζ = 0": [0, 0, 0, 17, 17, 18, 24, 31, 32, 34, 34, 38, 38, 40, 46, 49, 53, 55, 57, 59, 67, 68, 68, 69, 74, 77, 77, 78, 82, 86, 86, 88, 102, 112, 117, 121, 127, 128, 132, 135, 169, 172, 173, 176, 181, 183, 203, 205, 209, 219, 222, 223, 224, 227, 232, 234, 268, 272, 272, 272, 273, 274, 276, 277, 277, 279, 293, 296, 461, 481, 493, 495, 499, 500, 501, 502, 506, 526, 550, 571, 571, 573, 627, 629, 633, 633, 651, 652, 653, 662], "ζ = 1/2*": [-13, 11, 17, 18, 20, 21, 23, 28, 33, 36, 39, 42, 47, 47, 49, 51, 52, 61, 62, 63, 64, 65, 70, 71, 72, 76, 77, 78, 82, 83, 87, 90, 102, 105, 112, 115, 125, 129, 129, 135, 172, 174, 174, 176, 183, 183, 205, 205, 210, 219, 222, 224, 226, 228, 231, 232, 268, 270, 272, 273, 273, 273, 274, 275, 276, 282, 289, 298, 467, 481, 492, 493, 497, 498, 500, 504, 511, 529, 553, 560, 569, 575, 622, 633, 633, 640, 651, 652, 655, 663], "ζ = 1": [-18, 11, 16, 19, 19, 21, 23, 29, 39, 42, 46, 49, 49, 51, 53, 55, 56, 56, 61, 64, 68, 69, 69, 72, 74, 77, 78, 81, 82, 83, 84, 84, 93, 104, 107, 112, 124, 125, 127, 139, 173, 174, 177, 179, 183, 185, 205, 208, 211, 220, 222, 224, 228, 230, 230, 231, 268, 269, 272, 273, 273, 274, 274, 274, 276, 284, 285, 300, 477, 481, 490, 491, 494, 499, 501, 502, 517, 530, 551, 558, 567, 578, 615, 633, 633, 650, 650, 652, 658, 663]}, "(0, ζ, 0)": {"ζ = 0": [0, 0, 0, 17, 18, 18, 24, 31, 31, 34, 38, 38, 38, 40, 46, 49, 51, 55, 57, 60, 67, 68, 68, 69, 77, 77, 77, 78, 82, 86, 88, 98, 102, 106, 112, 121, 127, 128, 132, 135, 169, 173, 173, 176, 181, 183, 201, 203, 205, 215, 219, 224, 225, 230, 232, 234, 268, 270, 272, 272, 273, 276, 277, 277, 279, 283, 286, 293, 470, 481, 491, 493, 495, 501, 502, 505, 506, 550, 558, 571, 571, 573, 615, 627, 633, 633, 651, 651, 653, 674], "ζ = 1/3*": [-5, 10, 18, 18, 19, 20, 22, 31, 31, 33, 37, 38, 41, 45, 46, 49, 56, 57, 60, 61, 65, 66, 68, 71, 71, 74, 75, 82, 84, 87, 88, 96, 100, 107, 112, 121, 125, 126, 127, 134, 174, 175, 176, 177, 182, 185, 201, 202, 206, 215, 219, 224, 225, 231, 231, 233, 268, 270, 272, 273, 273, 275, 276, 277, 278, 283, 287, 294, 472, 481, 488, 493, 494, 500, 502, 503, 514, 550, 551, 570, 572, 577, 615, 627, 633, 633, 652, 652, 652, 673], "ζ = 1/2*": [-2, 13, 18, 18, 19, 20, 30, 31, 32, 36, 38, 39, 42, 46, 48, 50, 58, 58, 61, 62, 64, 66, 66, 70, 70, 73, 75, 82, 86, 87, 89, 96, 99, 107, 112, 118, 121, 123, 126, 132, 174, 178, 178, 178, 183, 186, 201, 202, 206, 216, 218, 224, 224, 231, 231, 232, 268, 270, 272, 273, 274, 275, 275, 277, 277, 284, 288, 296, 474, 481, 484, 493, 494, 499, 502, 503, 520, 546, 550, 570, 570, 581, 615, 627, 633, 633, 652, 653, 653, 673], "ζ = 1": [3, 15, 19, 22, 22, 24, 30, 39, 39, 41, 41, 42, 44, 48, 50, 53, 56, 60, 61, 62, 62, 63, 64, 65, 67, 78, 80, 82, 86, 89, 90, 97, 102, 105, 107, 108, 115, 117, 127, 131, 174, 180, 181, 182, 190, 192, 200, 201, 208, 216, 217, 223, 225, 230, 231, 233, 269, 271, 272, 272, 273, 274, 276, 276, 277, 286, 289, 298, 476, 477, 482, 493, 494, 499, 501, 502, 531, 537, 550, 568, 568, 588, 615, 627, 633, 633, 651, 655, 656, 673]}, "(0, 0, ζ)": {"ζ = 0": [0, 0, 0, 17, 17, 18, 24, 31, 31, 34, 35, 38, 39, 40, 46, 49, 51, 53, 57, 59, 67, 68, 68, 71, 74, 77, 77, 78, 82, 86, 86, 88, 106, 112, 115, 121, 127, 128, 132, 135, 169, 172, 173, 177, 181, 183, 201, 203, 208, 215, 222, 224, 227, 230, 233, 234, 268, 270, 272, 272, 273, 274, 276, 277, 279, 283, 283, 294, 461, 491, 493, 495, 500, 501, 502, 505, 506, 526, 550, 571, 571, 573, 615, 633, 633, 637, 651, 652, 653, 667], "ζ = 1/2*": [8, 17, 17, 18, 22, 23, 25, 30, 32, 34, 39, 39, 39, 40, 41, 49, 49, 55, 56, 57, 65, 69, 71, 73, 74, 75, 75, 82, 87, 87, 89, 91, 105, 106, 115, 118, 125, 127, 127, 129, 173, 175, 175, 178, 184, 186, 205, 205, 208, 215, 223, 224, 228, 228, 229, 232, 267, 270, 271, 272, 274, 274, 276, 278, 280, 283, 284, 294, 464, 493, 494, 494, 496, 499, 502, 506, 512, 523, 549, 564, 570, 572, 615, 633, 633, 643, 650, 652, 655, 668], "ζ = 1": [16, 18, 24, 25, 27, 28, 28, 30, 30, 33, 35, 39, 39, 40, 42, 50, 52, 52, 56, 60, 65, 67, 68, 72, 75, 76, 82, 83, 83, 88, 91, 99, 101, 110, 112, 114, 117, 123, 124, 125, 175, 176, 176, 180, 189, 190, 208, 209, 211, 216, 219, 223, 224, 228, 228, 232, 267, 270, 271, 271, 274, 275, 276, 279, 281, 283, 285, 294, 475, 482, 493, 495, 497, 499, 502, 507, 516, 520, 548, 557, 568, 574, 615, 633, 633, 649, 650, 651, 658, 668]}}, "density_of_states": {"bin_width_cm-1": 40, "percent_of_modes": [12, 18, 11, 4, 7, 11, 10, 4, 0, 0, 0, 1, 8, 3, 3, 4, 5], "percent_imaginary": 0.3}, "mean_frequency_cm-1": null, "zero_point_energy_meV_per_atom": null, "vibrational_entropy_J_per_K_mol_atoms": null, "isochoric_heat_capacity_J_per_K_mol_atoms": null}, "structure": {"cell": {"a": 12.271, "b": 13.779, "c": 13.706}, "sites": [["Ba", "4a", 0, 0, 0], ["Sb", "8d", 0.25, 0, 0.25], ["Xe", "4b", 0, 0, 0.5], ["Xe", "8c", 0, 0.25, 0.25], ["Xe", "8e", 0.25, 0.25, 0], ["F", "8h", 0, 0.3544, 0], ["F", "16m", 0, 0.1787, 0.1215], ["F", "16n", 0.1227, 0, 0.1704], ["F", "16o", 0.1838, 0.1162, 0], ["F", "32p", 0.1857, 0.0971, 0.3284]], "relaxed_in": "r²SCAN", "starting_structure": "a measured one from the Crystallography Open Database"}, "ground_state": {"method": "r²SCAN", "program": "our DFT code", "energy_above_hull_meV_per_atom": 0, "magnetic_order": "none"}, "notes_on_the_results": {"notes": ["There are imaginary modes at 1 of the 5 wavevectors that were calculated. The lowest calculated mode is 18i cm⁻¹ at the zone-boundary point q = (1, 0, 0). It has 56% of its kinetic energy on F and 41% on Xe. F moves furthest. So the crystal would probably distort at 0 K, unless zero-point motion prevents it. Heat can make such a structure stable, which harmonic phonons can't show.", "The sums over the modes don't count as values, since they need every mode to be real. With every imaginary mode, which is 0.3% of all, taken as a real one of the same size, the sums over the zone give a mean frequency of 240 cm⁻¹, a zero-point energy of 44.6 meV per atom, and at 298 K an entropy of 34.9 and a heat capacity of 21.3 J/(K·mol of atoms). The lowest gap in the spectrum runs from 139 to 169 cm⁻¹."]}, "run_times": {"this_property": ["Our DFT code, r²SCAN single point (30 atoms, 32 k-points): 30 s on 4 vCPUs (AMD EPYC).", "Our DFT code, r²SCAN single point, 120 runs: from 12 s (30 atoms, 32 k-points) to 67 s (60 atoms, 16 k-points) on 16 vCPUs, summing to 53 min.", "Our DFT code, r²SCAN DFPT permittivity and Born charges with their ground state (30 atoms, 16 k-points, further k-points of its own for the field's response): 53 s on 16 vCPUs (AMD EPYC).", "phonopy, phonon spectrum and thermal properties from given force constants (30 atoms): 10 s on 4 vCPUs (AMD EPYC).", "phonopy, phonon density of states from given force constants (30 atoms): 4 s on 4 vCPUs (AMD EPYC).", "phonopy, phonon dispersion from given force constants (30 atoms): 3 s on 4 vCPUs (AMD EPYC).", "Together these used 14 vCPU-hours."]}}